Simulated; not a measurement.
{"formula": "YPd6Au5", "space_group": "Cmmm", "property": "Bader charges", "method": {"name": "r²SCAN, with Bader's analysis of the density", "program": "our DFT code", "known_error": "In our tests on over 100 crystals, our DFT code's and VASP's mean charges of an element differed by 0.01 e in the median, and by about 0.3 e at most, in perchlorates, where our DFT code's match a calculation with all the electrons."}, "notes": ["Sites are numbered by element in the order of the structure's list, and are given only where an element's atoms differ by 0.05 e or more.", "A Bader charge is not an oxidation state: in a salt it's usually smaller, and in an alloy it also counts how the atoms share the space.", "Our own script averages the atoms' charges, and gives any maximum of the density on a bond between two like atoms of a non-metal or metalloid to those atoms.", "Electrons between the atoms, as in an electride, count as an atom's unless the density has a maximum there.", "The values leave out spin–orbit coupling."], "values": {"mean_charges_e": {"Y": 1.78, "Pd": -0.11, "Au": -0.22}, "charges_of_unlike_sites_e": {"Pd1": -0.19, "Pd2": -0.07, "Au1": -0.12, "Au2": -0.38, "Au3": -0.12}, "mean_basin_volumes_Å3": {"Y": 12.9, "Pd": 16.2, "Au": 18.2}}, "structure": {"cell": {"a": 4.208, "b": 12.48, "c": 7.654}, "sites": [["Y", "2a", 0, 0, 0], ["Pd", "4l", 0, 0.5, 0.2515], ["Pd", "8n", 0, 0.1686, 0.2538], ["Au", "2d", 0, 0, 0.5], ["Au", "4i", 0, 0.3307, 0], ["Au", "4j", 0, 0.3365, 0.5]], "relaxed_in": "r²SCAN", "starting_structure": "a calculated one from the Open Quantum Materials Database"}, "ground_state": {"method": "r²SCAN", "program": "our DFT code", "energy_above_hull_meV_per_atom": 0, "magnetic_order": "none"}, "run_times": {"this_property": ["Our DFT code, r²SCAN single point with Bader charges (12 atoms, 432 k-points): 50 s on 4 vCPUs (AMD EPYC)."]}}